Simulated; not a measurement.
{"film": "Cu", "face": "Cu(111)", "precursor": "Cu(P(CH3)3)Cp", "co_reactants": ["H2O"], "abbreviations": {"CpH": "cyclopentadiene, C5H6", "Cp": "cyclopentadienyl, C5H5"}, "about": "A calculated cycle of thermal atomic layer deposition (ALD), in growth on one face of the film itself, so it says nothing of nucleation on another material. Its values are calculated, and use a measurement only where they say so. The precursor and the process may never have been tried, and volatility wasn't calculated. * marks an adsorbed species, (g) a gas and (s) a solid. Formulas show which atoms are joined, and no multiple bonds.", "caveat": "In rev-vdW-DF2's tests of this slab with Cl, CO and an adatom, a finer k-mesh than the energies' moved an energy of adsorption by up to 0.02 eV (1.4%), a wider cell (where the site was the same) by 0.03 eV (2.2%), and more held layers by 0.04 eV (3.0%), where the percentages are of those energies' mean size.", "series": ["Thermal ALD on Cu(111) with H2O, in which the metal's precursor changes", "Thermal ALD on Cu(111) from Cu(P(CH3)3)Cp, in which the co-reactant changes", "Thermal ALD from Cu(P(CH3)3)Cp and H2O, in which the film or its face changes"], "conditions": "Cu(P(CH3)3)Cp at 10 Pa for 2 s, then H2O at 100 Pa for 10 s, each followed by 5 s in vacuum.", "method": {"slab": "The slab was cut from the crystal at rev-vdW-DF2's lattice (a = 3.608 Å), and is 6.2 Å thick, with its lowest 50% of atoms held.", "dft": "Plane-wave PAW DFT in our DFT code. Each adsorbed fragment and each step was calculated alone on a slab about 11 to 14 Å wide. Learned potentials proposed poses and paths, and rev-vdW-DF2 gave the structures and the adsorbates' harmonic vibrations. r²SCAN+rVV10, optB88-vdW and RPBE are single points on those. optB88-vdW is close kin to rev-vdW-DF2, so their agreement shows little. RPBE has no dispersion, and can leave a molecule unbound on those structures, which acts as a false barrier to its landing, so its kinetics means little for bulky precursors.", "network": "The steps were listed by rule: the loss of each ligand, the scissions of small fragments, chosen transfers of H and of ligands, and the ways to volatile products. A step outside that list may be faster. A metal complex or silane that any of our cycles doses is taken only in the pose in which it lands, even where a step makes it on the face. Some have a form that is lower by 0.2 to about 2 eV, so such a step can be far too slow. A larger ligand breaks down only by the one or two routes that a rough search with the learned potential PET-MAD found easiest, and takes H in one order. That choice matters: for one Ru precursor, adding other cycles' carbon fragments cut the growth 7 to 600 times, and the precursor's own deposition thousands of times.", "rates": "Harmonic transition-state theory, on the adsorbates' own modes less a saddle's lowest, with those under 50 cm⁻¹ raised to that, and ideal gases with their full entropy. There's no tunnelling, and equivalent paths count once. Diffusion and a molecule's landing in its adsorbed state are assumed to have no barrier. An atom joins or leaves a solid, with no barrier, as a bare adatom. On a flat face a lone one usually lies well above the solid, so the last ligand may leave more easily at a real step or island. A metal atom can also do so with one of the face's O, as at a kink, and in a further run with one halogen. Either can give etching, which may or may not be real. Where DFT's layers of a compound film's own elements, or of Al or Zn, gather into islands, atoms also pass straight between those and the solids, which can speed etching as well as growth, though a step's values are a lone adatom's. Other atoms first have to leave theirs.", "simulation": "Our own mean-field rate equations, with 15 sites a nm² and nothing fitted to measurements, ran from the clean face for up to 100 cycles. Residues can go on building up for thousands, so even a growth that isn't marked as still changing may later fall, or stop. By-products never return, one with a metal, Si or B but no C or H leaves no faster than its vapour pressure in that functional allows (where it isn't also a reactant, and the calculated solids and 100 Pa of O2 can make it up; RPBE's is often many powers of ten above the others', and can give false etching), and the face keeps its structure. In a cycle, residues stay on top and block the face, and a solid that their chemical potentials favour is only noted. The precursor was also run by itself, on the steps that all its cycles on this face share, and once more with its metal's carbides, nitrides, oxides and phosphides free to grow and one atomic layer of the film within reach. Any carbon of its own can also become graphite, with no barrier, in a third such run, and in no other. In those three its own O, and its N except on a nitride, are crowded as its other fragments are. No other solid has a surface of its own, so the model can miss the growth of an oxide that ends a real window. The cycles ended sooner only where they repeated exactly, or were very slow to integrate. Any others are marked as still changing if their deposit varied by over 5% plus 0.005 atoms a nm² in the last 30, unless they swing. A swing's mean can depend on the time steps. Bare foreign adatoms that are under 1e-20 a site name no solid, unless the face also holds islands of them, or bare carbon chains.", "crowding": "A fragment's binding weakens as in DFT's layers of it, or of one with the same two or more atoms other than H, and steeply beyond the densest, which a small cell can make too sharp for a large ligand. Any other, and NH3, is raised by the layer's spreading pressure times its van der Waals footprint, and if it's volatile by at most its binding. Any attraction in DFT's layers is left out, unless single atoms gather into islands. A gas with a calculated vapour pressure counts as volatile above 1e-4 Pa, a sharp switch that can itself start or stop the growth. Only this cycle's own layers lend their curves, so another cycle on this face may crowd the same fragment differently. A molecule that may lie on top of the layer takes almost no room, so one that evaporates slowly can pile up past a layer. A metal complex's saddle is raised as its reactants are, and any other by the mean of its two sides. There are no hydrogen bonds between unlike species, so NH3 and H2O are hindered too much. In 5678 of our rev-vdW-DF2 calculations of a fragment or a saddle in a layer of another, made after this rule was chosen, the mean rise was 0.52 eV, and 0.80 eV by this rule, whose mean error was 0.50 eV (77% of the rises' mean size). 40% of those layers were of O, CO, Cl or F, and 75% on pure metals. A full layer can jam, since a step's products need their whole size in it, which can give a false lack of growth. Growth can be very sensitive to those sizes: making one residue 7% smaller cut one cycle's a hundredfold, and giving fragments that differ only in H their own sizes, in place of one, moved some onsets by over 200 K, in several functionals alike. The model also assumes that H crowds only H, that bare metal atoms crowd only each other, that a co-reactant's own O, N, halogen, Si, B, Al or Zn species crowd only each other (but for O beside a halide or oxide precursor), and that all the rest crowd each other. In DFT's layers those groups do crowd each other. The assumption stands in for a real layer's defects and for reactions on top of it, so the groups' amounts can add up to more than a real face holds. One further run has a single group. Where a layer was calculated in two cells, and its lone fragment binds more strongly in the wider one than in the narrower, that gain is left out, as is any smaller repulsion."}, "checks_against_measurements": ["This model missed our pass mark against published processes (70% of each outcome right, and temperatures within 50 K, better than guessing their median and 75% in order). So did an earlier version, whose cases guided its changes. It ran at its own doses, on flat faces, and is fitted to no case, but wasn't built blind to any. Growth counted, self-limited or not, at any temperature that the paper tried, unless one foreign solid stayed favoured. The figures are rev-vdW-DF2's. Its new cases are too few for a pass. Of 6 processes that grew the metal, it grew it in 3, but all of those are just old cases with one more dose. In 6 that grew an oxide or a nitride, it grew no metal, but nothing else either. For 7 precursors, its temperatures of decomposition were a mean 219 K from the published ones (42% of the absolute temperature; +162 K with its sign), or 120 K (23%; +40 K) if their carbon can become graphite, against 85 K for guessing their median. Many of the published ones are only upper bounds, and one is disputed. On the old cases, which are no test of the changes, it grew the metal in 19 of the 24 that did (RPBE in 4, and rev-vdW-DF2 in 2 if every adsorbate crowds every other), and wrongly in 3 of the 11 that didn't. It was off by 78 K (16%; +58 K) in 18 lowest reported temperatures of growth, against 47 K for guessing, and by 267 K (50%; +255 K) in 8 of decomposition, or 126 K (24%; +37 K) with graphite, against 86 K. Temperatures outside 50 to 650 °C count as those ends, and without graphite 9 of the 15 precursors didn't decompose below 650 °C. Most of the processes that grew the metal burn the ligands of Ru, Rh or Ir, and none confirms the model's growth from a chloride, or of a silicide or an aluminide.", "The model also missed our pass mark on published processes for Co, Cu, Ni, Pt, W and four nitrides, with no silicide or aluminide among them. They were listed beforehand, but the model was then changed after runs on closely related cycles, and a few weren't calculated. In rev-vdW-DF2 it grew the metal in 13 of 15 that did (7 if every adsorbate crowds every other, and 4 in RPBE), though two of those were only a Cu precursor's own decomposition. The count stayed at 13 until more of nitrogen's steps were added, which made it 14, but that came after these results had been seen, so the gain is no test. It grew the metal in just 2 of 12 more that had been set aside as poorer tests. It grew a conducting nitride in 2 of 10 that did, and only from 450 °C. Of 28 that gave an oxide, another nitride or nothing, it wrongly grew the conductor in 11 (4 with that crowding), and nothing in 14. With O₂ or O₃ as the only co-reactant, all 12 processes of Co, Cu, Ni and W really gave oxides, but it gave the metal in 7. It was off by a mean 122 K (23% of the absolute temperature; +89 K with its sign) in 11 lowest reported temperatures of growth, most of all on the nitrides, against 79 K for guessing their median. In 11 temperatures of decomposition, many only bounds and none on Cu or Ni, it was off by 264 K (51%; +264 K), or 135 K (26%; +84 K) with graphite, against 66 K. Those figures count as 650 °C the 2 that didn't grow below that, and the 7 that didn't decompose (1 with graphite).", "Against the tabulated enthalpies of 26 whole reactions of 12 precursors (halides, carbonyls and RuO₄), for each molecule of precursor, the mean absolute error was 1.57 eV (47% of the mean size) in rev-vdW-DF2, 1.59 (47%) in r²SCAN+rVV10, 1.94 (57%) in optB88-vdW and 1.76 (52%) in RPBE. Every one was too far uphill in every method, so the methods' spread doesn't show this error. VASP repeated three of them in all but RPBE, and was a further 0.05 to 0.36 eV uphill (2% to 13% of the error). In rev-vdW-DF2, 93 differences between them of over 0.3 eV (5.1 on average) were 15% off, and 95% had the right sign. So rev-vdW-DF2 missed our pass mark (0.5 eV and 15%). For 3 that burn two precursors' ligands, the mean absolute error was 5.53 eV (8.9% of the mean size) in rev-vdW-DF2, 4.46 (7.1%) in r²SCAN+rVV10, 5.67 (9.1%) in optB88-vdW and 4.88 (7.8%) in RPBE. So rev-vdW-DF2 missed our pass mark (the same).", "Against 15 barriers of small molecules on Ru, Rh, Ir and NiAl, derived from measurements (three are those of functionals that match molecular beams, one of them RPBE), the mean absolute error was 0.41 eV (46% of the mean size) in rev-vdW-DF2, 0.50 (55%) in r²SCAN+rVV10, 0.35 (39%) in optB88-vdW and 0.16 (18%) in RPBE. On average rev-vdW-DF2 put the 7 from the gas 0.56 eV (77%) too low, the 5 splittings on the surface 0.29 eV (31%) too low and the 3 recombinations 0.28 eV (22%) too high. In rev-vdW-DF2, 29 differences between them of over 0.2 eV (0.87 on average) were 58% off, and 86% had the right sign. So rev-vdW-DF2 missed our pass mark (0.2 eV and 25%, with differences under 50% off and 85% right in sign). RPBE met it. Trends between faces are barely tested. No measured case had a halogen, a precursor or a large ligand, or was on Mo or a silicide.", "Against 9 binding energies of H, O and small molecules on Ru, Rh and Ir, derived from measurements, the mean absolute error was 0.33 eV (29% of the mean size) in rev-vdW-DF2, 0.49 (43%) in r²SCAN+rVV10, 0.33 (29%) in optB88-vdW and 0.29 (25%) in RPBE. In rev-vdW-DF2, all of them were too strong. RPBE's error is mostly that of NH₃ and two alkanes, which it binds too weakly or not at all. In rev-vdW-DF2, 7 differences between them of over 0.2 eV (0.61 on average) were 25% off, and 100% had the right sign. So rev-vdW-DF2 missed our pass mark (0.2 eV and 25%, with differences under 50% off and 85% right in sign). Trends between faces are barely tested. No measured case had a halogen, a precursor or a large ligand, or was on Mo or a compound."], "this_network": {"fragments": 70, "steps": {"with a saddle": 98, "with no saddle on their lowest proposed path": 1, "with an estimated top": 3}, "layers": 14}, "how_steps_are_given": "Each functional's list is the reaction energy and the barrier (electronic, in eV), and log10 of the rate constant per second at 200, 300 and 400 °C. All are for the bare face, and count from reactants that lie apart, so crowding changes them. A rate is the constant times each reactant's coverage, and a landing's is for one site at its dose's pressure. The bonds and the prefactor are rev-vdW-DF2's, and the prefactor goes with the electronic barrier at 300 °C. The lists of fastest steps rank only scissions, chosen transfers and desorption, and not additions or most other reverse steps, which may be faster.", "cycle": {"simulation": "rev-vdW-DF2's at 400 °C", "outcome": "self-limited growth, with solid C favoured", "its last cycle's balance for each Cu atom, to two figures, without traces but with side reactions, which an endless supply of gas can make huge": "Cu(P(CH3)3)Cp(g) + 0.36 H2O(g) → Cu(s) + 0.95 CpH(g) + P(CH3)3(g) + 0.12 CO2(g) + 0.13 CO(g)", "route": "One closed route along that cycle's net flows, for one unit of Cu. Others run beside it, so its net reaction needn't be the balance.", "net": {"reaction": "Cu(P(CH3)3)Cp(g) + 7/20 H2O(g) → Cu(s) + 19/20 CpH(g) + P(CH3)3(g) + 1/10 CO2(g) + 3/20 CO(g)", "agreement": "The functionals agree on the sign at 300 °C, where they differ by up to 0.14 eV, or 19% of its mean size.", "by_other_methods": {"about": "Enthalpy at 298 K, partly from measurement. The gases and the solid's free atoms are in each method, in Gaussians, with rev-vdW-DF2's vibrations. The atoms condense by their elements' measured enthalpies of sublimation (CRC Handbook, 2000), and a compound forms from its elements in rev-vdW-DF2. It has no spin–orbit coupling, whose lowering of a heavy atom would put deposition further downhill. No rate or simulation uses it. Against the tabulated enthalpies of 12 reductions of gaseous halides and oxides by H₂, the mean absolute error was 0.46 eV (20% of the mean size) in ωB97M-V, 0.55 (23%) in ωB97M(2) and 0.35 (15%) in CCSD(T). So ωB97M-V missed our pass mark (0.5 eV and 15%). On the 26 reactions by which the slabs' methods were checked, the mean absolute error was 0.72 eV (21% of the mean size) in ωB97M-V, 0.85 (25%) in ωB97M(2) and 0.32 (9.4%) in CCSD(T). On the 3 that burn ligands, the mean absolute error was 1.68 eV (2.7% of the mean size) in ωB97M-V, 1.68 (2.7%) in ωB97M(2) and 0.32 (2.1%) in CCSD(T) (on the 1 that gave a value). No scored case had Rh or Ir.", "enthalpy_at_25_°C_eV": {"CCSD(T)": 0.49, "ωB97M-V": 0.0, "ωB97M(2)": 0.51}}}, "doses": [{"dose": "Cu(P(CH3)3)Cp", "sum": "Cu(P(CH3)3)Cp(g) → Cu(s) + 1/10 CpH(g) + P(CH3)3(g) + 17/20 (Cp)* + 1/20 CHCCHCHC*", "steps": [{"step": "Cu(P(CH3)3)Cp(g) → Cu(P(CH3)3)(Cp)*", "rev-vdW-DF2": [-1.71, 0.0, 3.8, 3.7, 3.7], "r²SCAN+rVV10": [-2.17, 0.0, 3.8, 3.7, 3.7], "optB88-vdW": [-1.86, 0.0, 3.8, 3.7, 3.7], "RPBE": [0.12, 0.12, -2.1, -1.7, -1.4]}, {"step": "Cu(P(CH3)3)(Cp)* → Cu(P(CH3)3)* + (Cp)*", "note": "Its lowest proposed path had no saddle. Any further barrier is the height of a pose on that path over the lowest one.", "rev-vdW-DF2": [-0.26, 0.03, 11.6, 11.7, 11.7], "r²SCAN+rVV10": [-0.29, 0.0, 12.2, 12.2, 12.1], "optB88-vdW": [-0.21, 0.09, 11.0, 11.2, 11.3], "RPBE": [-0.36, 0.08, 11.2, 11.3, 11.4], "log10_prefactor": 12.0}, {"step": "Cu(P(CH3)3)* → Cu* + P(CH3)3*", "rev-vdW-DF2": [0.17, 0.7, 5.1, 6.4, 7.3], "r²SCAN+rVV10": [0.14, 0.63, 5.8, 6.9, 7.7], "optB88-vdW": [0.17, 0.71, 5.0, 6.3, 7.2], "RPBE": [0.54, 1.05, 1.4, 3.3, 4.6], "bonds_at_the_saddle": "Cu–P 2.43 Å", "log10_prefactor": 12.5}, {"step": "(Cp)* → cyclo[CCHCHCHCH]* + H*", "times": "1/20", "rev-vdW-DF2": [1.16, 1.86, -5.2, -2.1, 0.2], "r²SCAN+rVV10": [1.08, 1.89, -5.5, -2.3, 0.0], "optB88-vdW": [1.2, 1.93, -5.9, -2.6, -0.3], "RPBE": [1.2, 1.89, -5.5, -2.3, 0.0], "bonds_at_the_saddle": "C–H 1.81 Å", "log10_prefactor": 14.3}, {"step": "cyclo[CCHCHCHCH]* → CHCHCHCCH*", "times": "1/20", "rev-vdW-DF2": [0.78, 1.76, -5.1, -1.9, 0.3], "r²SCAN+rVV10": [0.66, 1.69, -4.3, -1.3, 0.9], "optB88-vdW": [0.81, 1.83, -5.7, -2.4, -0.1], "RPBE": [0.74, 1.91, -6.6, -3.1, -0.7], "bonds_at_the_saddle": "C–C 2.17 Å", "log10_prefactor": 13.6}, {"step": "P(CH3)3* → P(CH3)3(g)", "rev-vdW-DF2": [1.46, 1.46, 1.7, 4.2, 6.0], "r²SCAN+rVV10": [1.77, 1.77, -1.5, 1.5, 3.7], "optB88-vdW": [1.51, 1.51, 1.2, 3.8, 5.6], "RPBE": [0.48, 0.48, 12.2, 12.8, 13.1], "log10_prefactor": 17.1}, {"step": "CHCHCHCCH* → CHCCHCHC* + H*", "times": "1/20", "rev-vdW-DF2": [0.46, 1.09, 2.7, 4.5, 5.8], "r²SCAN+rVV10": [0.4, 1.09, 2.8, 4.6, 5.8], "optB88-vdW": [0.51, 1.16, 2.0, 3.9, 5.3], "RPBE": [0.52, 1.18, 1.8, 3.8, 5.1], "bonds_at_the_saddle": "C–H 1.86 Å", "log10_prefactor": 14.1}, {"step": "(Cp)* + H* → CpH*", "times": "1/10", "rev-vdW-DF2": [0.39, 1.02, 2.5, 4.4, 5.7], "r²SCAN+rVV10": [0.57, 1.14, 1.2, 3.3, 4.8], "optB88-vdW": [0.33, 1.05, 2.2, 4.1, 5.5], "RPBE": [0.25, 1.02, 2.5, 4.4, 5.7], "bonds_at_the_saddle": "C–H 1.50 Å", "log10_prefactor": 13.3}, {"step": "CpH* → CpH(g)", "times": "1/10", "rev-vdW-DF2": [0.61, 0.61, 10.7, 11.7, 12.4], "r²SCAN+rVV10": [0.98, 0.98, 6.8, 8.4, 9.6], "optB88-vdW": [0.6, 0.6, 10.9, 11.8, 12.5], "RPBE": [-0.63, 0.0, 13.0, 13.1, 13.1], "log10_prefactor": 17.1}, {"step": "Cu* → Cu(s)"}]}, {"dose": "H2O", "sum": "17/20 (Cp)* + 1/20 CHCCHCHC* + 7/20 H2O(g) → 17/20 CpH(g) + 1/10 CO2(g) + 3/20 CO(g)", "steps": [{"step": "CHCCHCHC* → CHCCH* + CHC*", "times": "1/20", "rev-vdW-DF2": [1.08, 1.71, -3.5, -0.4, 1.8], "r²SCAN+rVV10": [0.82, 1.64, -2.7, 0.3, 2.4], "optB88-vdW": [1.08, 1.69, -3.2, -0.1, 2.0], "RPBE": [1.22, 1.86, -5.1, -1.7, 0.7], "bonds_at_the_saddle": "C–C 2.14 Å", "log10_prefactor": 14.7}, {"step": "CHCCH* → CHC* + CH*", "times": "1/20", "rev-vdW-DF2": [1.09, 1.78, -5.2, -2.0, 0.3], "r²SCAN+rVV10": [0.97, 1.77, -5.1, -1.9, 0.4], "optB88-vdW": [1.11, 1.82, -5.6, -2.3, 0.0], "RPBE": [1.11, 1.84, -5.8, -2.5, -0.1], "bonds_at_the_saddle": "C–C 2.10 Å", "log10_prefactor": 13.7}, {"step": "H2O(g) → H2O*", "times": "7/20", "rev-vdW-DF2": [-0.31, 0.0, 5.3, 5.2, 5.2], "r²SCAN+rVV10": [-0.44, 0.0, 5.3, 5.2, 5.2], "optB88-vdW": [-0.32, 0.0, 5.3, 5.2, 5.2], "RPBE": [0.04, 0.04, 2.9, 3.2, 3.5]}, {"step": "CHC* → C2* + H*", "times": "1/10", "rev-vdW-DF2": [0.56, 1.45, -1.1, 1.4, 3.1], "r²SCAN+rVV10": [0.42, 1.4, -0.6, 1.8, 3.5], "optB88-vdW": [0.57, 1.5, -1.6, 0.9, 2.7], "RPBE": [0.62, 1.51, -1.8, 0.8, 2.6], "bonds_at_the_saddle": "C–H 1.54 Å", "log10_prefactor": 14.1}, {"step": "(Cp)* + H* → CpH*", "times": "17/20", "values": "as above"}, {"step": "CpH* → CpH(g)", "times": "17/20", "values": "as above"}, {"step": "CC(O)O* → CO2* + C*", "times": "1/10", "rev-vdW-DF2": [0.43, 0.76, 5.6, 7.0, 8.0], "r²SCAN+rVV10": [0.47, 0.78, 5.4, 6.9, 7.9], "optB88-vdW": [0.41, 0.75, 5.7, 7.1, 8.1], "RPBE": [0.1, 0.69, 6.3, 7.6, 8.5], "bonds_at_the_saddle": "C–C 2.13 Å", "log10_prefactor": 13.7}, {"step": "CO2* → CO2(g)", "times": "1/10", "rev-vdW-DF2": [0.14, 0.14, 12.6, 12.7, 12.8], "r²SCAN+rVV10": [0.21, 0.21, 11.9, 12.1, 12.2], "optB88-vdW": [0.19, 0.19, 12.1, 12.3, 12.4], "RPBE": [-0.08, 0.0, 13.0, 13.1, 13.1], "log10_prefactor": 14.0}, {"step": "HCO* → CO* + H*", "times": "1/20", "rev-vdW-DF2": [-0.88, 0.21, 12.5, 12.7, 12.9], "r²SCAN+rVV10": [-0.99, 0.19, 12.8, 12.9, 13.1], "optB88-vdW": [-0.81, 0.29, 11.6, 12.0, 12.3], "RPBE": [-0.91, 0.2, 12.7, 12.9, 13.0], "bonds_at_the_saddle": "C–H 1.45 Å", "log10_prefactor": 14.6}, {"step": "CO* → CO(g)", "times": "3/20", "rev-vdW-DF2": [0.93, 0.93, 6.4, 7.9, 9.0], "r²SCAN+rVV10": [1.14, 1.14, 4.1, 6.1, 7.4], "optB88-vdW": [0.86, 0.86, 7.1, 8.5, 9.5], "RPBE": [0.47, 0.47, 11.2, 11.9, 12.4], "log10_prefactor": 16.1}, {"step": "C2* + O* → CCO*", "times": "1/10", "rev-vdW-DF2": [-1.55, 1.54, -3.0, -0.2, 1.8], "r²SCAN+rVV10": [-1.17, 1.84, -6.2, -2.8, -0.4], "optB88-vdW": [-1.55, 1.54, -3.0, -0.2, 1.8], "RPBE": [-2.01, 1.5, -2.5, 0.2, 2.2], "bonds_at_the_saddle": "C–O 1.82 Å", "log10_prefactor": 13.4}, {"step": "CCO* + O* → CC(O)O*", "times": "1/10", "rev-vdW-DF2": [0.86, 1.18, 0.2, 2.4, 3.9], "r²SCAN+rVV10": [1.08, 1.3, -1.1, 1.3, 3.0], "optB88-vdW": [0.9, 1.21, -0.1, 2.1, 3.6], "RPBE": [0.78, 1.28, -0.9, 1.5, 3.1], "bonds_at_the_saddle": "C–O 1.79 Å", "log10_prefactor": 12.8}, {"step": "H2O* + O* → 2 OH*", "times": "7/20", "rev-vdW-DF2": [-0.55, 0.0, 13.0, 12.9, 12.7], "r²SCAN+rVV10": [-0.78, 0.0, 13.0, 13.1, 13.0], "optB88-vdW": [-0.56, 0.0, 13.0, 12.9, 12.6], "RPBE": [-0.26, 0.08, 11.7, 11.7, 11.6], "bonds_at_the_saddle": "O–H 1.38 Å, H–O 1.11 Å", "log10_prefactor": 12.9}, {"step": "OH* → H* + O*", "times": "7/10", "rev-vdW-DF2": [0.57, 1.64, -2.6, 0.2, 2.1], "r²SCAN+rVV10": [0.5, 1.73, -3.5, -0.6, 1.4], "optB88-vdW": [0.58, 1.68, -3.0, -0.2, 1.8], "RPBE": [0.58, 1.62, -2.4, 0.3, 2.2], "bonds_at_the_saddle": "O–H 1.52 Å", "log10_prefactor": 14.6}, {"step": "CH* + O* → HCO*", "times": "1/20", "rev-vdW-DF2": [-0.6, 0.91, 3.5, 5.2, 6.4], "r²SCAN+rVV10": [-0.36, 1.05, 2.0, 4.0, 5.4], "optB88-vdW": [-0.63, 0.91, 3.6, 5.3, 6.5], "RPBE": [-0.82, 0.91, 3.5, 5.2, 6.4], "bonds_at_the_saddle": "C–O 1.96 Å", "log10_prefactor": 13.2}, {"step": "C* + O* → CO*", "times": "1/10", "rev-vdW-DF2": [-2.74, 0.99, 3.0, 4.8, 6.1], "r²SCAN+rVV10": [-2.49, 1.15, 1.2, 3.3, 4.8], "optB88-vdW": [-2.74, 0.99, 3.0, 4.8, 6.1], "RPBE": [-3.07, 0.97, 3.2, 5.0, 6.2], "bonds_at_the_saddle": "C–O 2.02 Å", "log10_prefactor": 13.5}]}]}, "competing_reactions": {"fastest_steps_of_each_reactant_and_ligand": {"Cu(P(CH3)3)(Cp)*": [{"step": "Cu(P(CH3)3)(Cp)* → Cu(P(CH3)3)* + (Cp)*", "values": "as above"}, {"step": "Cu(P(CH3)3)(Cp)* → Cu(Cp)* + P(CH3)3*", "rev-vdW-DF2": [-0.28, 0.41, 7.3, 8.1, 8.7], "r²SCAN+rVV10": [-0.3, 0.43, 7.0, 7.9, 8.4], "optB88-vdW": [-0.25, 0.4, 7.4, 8.2, 8.7], "RPBE": [-0.58, 0.52, 6.2, 7.1, 7.8], "bonds_at_the_saddle": "Cu–P 2.50 Å", "log10_prefactor": 11.7}, {"step": "Cu(P(CH3)3)(Cp)* + H* → Cu(P(CH3)3)* + CpH*", "note": "Its top isn't a converged saddle, but is held where a learned potential's was.", "rev-vdW-DF2": [0.13, 0.69, 6.2, 7.5, 8.4], "r²SCAN+rVV10": [0.29, 0.81, 4.9, 6.4, 7.5], "optB88-vdW": [0.13, 0.73, 5.8, 7.2, 8.1], "RPBE": [-0.1, 0.68, 6.4, 7.6, 8.5], "log10_prefactor": 13.6}, {"step": "Cu(P(CH3)3)(Cp)* → Cu(P(CH3)3)Cp(g)", "rev-vdW-DF2": [1.71, 1.71, -0.7, 2.4, 4.6], "r²SCAN+rVV10": [2.17, 2.17, -5.5, -1.6, 1.2], "optB88-vdW": [1.86, 1.86, -2.2, 1.1, 3.5], "RPBE": [-0.12, 0.0, 13.0, 13.1, 13.1], "log10_prefactor": 17.5}], "H2O*": [{"step": "H2O* + O* → 2 OH*", "values": "as above"}, {"step": "H2O* → H2O(g)", "rev-vdW-DF2": [0.31, 0.31, 11.7, 12.1, 12.3], "r²SCAN+rVV10": [0.44, 0.44, 10.2, 10.8, 11.3], "optB88-vdW": [0.32, 0.32, 11.5, 11.9, 12.2], "RPBE": [-0.04, 0.0, 13.0, 13.1, 13.1], "log10_prefactor": 14.8}, {"step": "H2O* → OH* + H*", "rev-vdW-DF2": [0.01, 1.24, 1.3, 3.2, 4.6], "r²SCAN+rVV10": [-0.28, 1.18, 1.9, 3.7, 5.0], "optB88-vdW": [0.02, 1.28, 0.8, 2.8, 4.3], "RPBE": [0.31, 1.45, -1.0, 1.3, 3.0], "bonds_at_the_saddle": "O–H 1.41 Å", "log10_prefactor": 14.1}], "P(CH3)3*": [{"step": "P(CH3)3* → P(CH3)3(g)", "values": "as above"}, {"step": "P(CH3)3* → P(CH3)2* + CH3*", "rev-vdW-DF2": [0.85, 1.66, -4.4, -1.4, 0.7], "r²SCAN+rVV10": [0.63, 1.66, -4.4, -1.4, 0.8], "optB88-vdW": [0.95, 1.71, -4.9, -1.8, 0.4], "RPBE": [1.01, 1.84, -6.2, -2.9, -0.5], "bonds_at_the_saddle": "C–P 2.58 Å", "log10_prefactor": 13.3}], "(Cp)*": [{"step": "(Cp)* → cyclo[CCHCHCHCH]* + H*", "values": "as above"}, {"step": "(Cp)* → CHCHCHCHCH*", "rev-vdW-DF2": [1.5, 1.93, -7.5, -4.0, -1.6], "r²SCAN+rVV10": [1.31, 1.86, -6.7, -3.4, -1.1], "optB88-vdW": [1.56, 2.01, -8.3, -4.7, -2.2], "RPBE": [1.61, 2.07, -9.0, -5.3, -2.7], "bonds_at_the_saddle": "C–C 2.40 Å", "log10_prefactor": 12.9}]}, "the_precursor_alone": {"about": "One dose and purge of the precursor on the clean face at 400 °C, in rev-vdW-DF2's simulation.", "gases_given_off_less_taken_up_per_nm2": {"Cu(P(CH3)3)Cp(g)": -4.4, "P(CH3)3(g)": 4.4, "CpH(g)": 1.5, "C2H2(g)": 0.018}, "left_on_each_nm2": {"(Cp)*": 1.7, "cyclo[CCHCHCHCH]*": 0.53, "Cu(cyclo[CCHCHCHCH])*": 0.43, "CHCCHCHC*": 0.19, "C2*": 0.088}, "one_of_its_routes": "Cu(P(CH3)3)Cp(g) → Cu(s) + P(CH3)3(g) + (Cp)*", "steps": [{"step": "Cu(P(CH3)3)Cp(g) → Cu(P(CH3)3)(Cp)*", "values": "as above"}, {"step": "Cu(P(CH3)3)(Cp)* → Cu(P(CH3)3)* + (Cp)*", "values": "as above"}, {"step": "Cu(P(CH3)3)* → Cu* + P(CH3)3*", "values": "as above"}, {"step": "P(CH3)3* → P(CH3)3(g)", "values": "as above"}, {"step": "Cu* → Cu(s)", "values": "as above"}]}, "by_thermodynamics": {"about": "Each reactant's most favourable overall reaction by itself or with the film, whatever its rate, among the calculated solids and this network's gases, by rev-vdW-DF2's free energy at 300 °C.", "Cu(P(CH3)3)Cp": {"reaction": "2 Cu(s) + Cu(P(CH3)3)Cp(g) → Cu3P(s) + 9/2 C(s) + 7/2 CH4(g)", "agreement": "The functionals agree on the sign at 300 °C, where they differ by up to 0.92 eV, or 18% of its mean size."}, "H2O": "none"}, "decomposition_in_the_gas": {"method": "Single points in Gaussian bases in our DFT code, on PBE0-D3(BJ) structures, for the single steps that a search with the learned potential OrbMol-v2 found likeliest. Saddles have transition-state theory's rates, and bonds that break without one a ceiling, from rejoining at every collision. The rates are for 10 Pa of the vapour in 100 Pa of N2, and are forward ones alone, so less is lost where the products rejoin. Surfaces, chains and routes of several steps aren't counted, and can be far faster. Against 5 measured rates of silanes' and aluminium alkyls' eliminations at high pressure, the rates were off by a mean factor of 18.1 in ωB97M-V, 19.8 in PBE0-D3(BJ) and 86.0 in r²SCAN-D4. As free-energy barriers, in ωB97M-V, 8 differences between them of over 0.2 eV (0.68 on average) were 29% off, and 100% had the right sign. So ωB97M-V missed our pass mark (tenfold, with differences under 50% off and 85% right in sign). No transition metal's rate was checked, nor the slowing at low pressure. These rates aren't in the simulation.", "Cu(P(CH3)3)Cp": {"fastest_at_400_°C": "Cu(P(CH3)3)Cp → CuCp + P(CH3)3", "doubts": ["Some of these results are doubtful; see the notes after them."], "log10 of a ceiling on the calculated channels' forward rate per second at 200, 300 and 400 °C": {"ωB97M-V": [-5.2, -1.2, 1.6], "PBE0-D3(BJ)": [-7.0, -2.7, 0.3], "r²SCAN-D4": [-10.7, -5.7, -2.3], "ωB97M(2)": [-9.4, -4.7, -1.4], "CCSD(T)": [-8.1, -3.6, -0.4]}, "notes_on_the_results": {"doubts": ["ωB97M-V's energy of Cu(P(CH3)3)Cp → CuCp + P(CH3)3 is 26 kJ/mol below CCSD(T)'s 240 (both electronic), so the main value is unsure."]}}, "H2O": {"fastest_at_400_°C": "H2O → OH + H", "log10 of a ceiling on the calculated channels' forward rate per second at 200, 300 and 400 °C": {"ωB97M-V": [-45.4, -36.0, -29.4], "PBE0-D3(BJ)": [-44.1, -35.0, -28.5], "r²SCAN-D4": [-44.1, -34.9, -28.5], "ωB97M(2)": [-45.7, -36.3, -29.6], "CCSD(T)": [-45.7, -36.3, -29.6]}}}}, "simulated_growth": {"about": "Simulated every 25 °C. Growth is the metal's atoms a nm² in the last cycle, and counts from 0.15. It's unlimited, as in chemical vapour deposition, if it's over 30 or if a dose of the precursor by itself still deposits over a quarter as much after 200 to 1,900 s of it, on the shared steps, which lack any traps or routes that this cycle's add. That deposit may then still be changing, by tenfold or more. What one reactant deposits otherwise is named at about that share, and etching is a net loss of the metal. Such rates assume an endless supply of gas. Self-limited growth needn't be saturated, since the cycle may clear the residues that stop a reactant by itself. A window is where growth is self-limited, the metal's share of the deposit is within 9 at.% of the film's, the precursor doesn't go on depositing with its residues, and no foreign solid is named. One is named only if it's favoured at the end of every dose (in unlimited growth, of the precursor's), among the elements and the incomplete set of compounds, nearly all binary, that were calculated. The face also has to hold over one atom a nm² of each of its foreign elements, even if only in whole ligands, so a solid may be favoured within a window too. Of several, the one that gains most for each of its atoms is named, though another may be more stable. Where the cycles swing, and no solid passes that test in all of them, one that passes it in over half of them is named. All four functionals put every checked deposition from a halide, a carbonyl or RuO4 too far uphill, by about half of its enthalpy's mean size, so a lack of growth, or etching, may be false even where they agree.", "doubt": "As the precursor lands, a ligand already lets go of much of its hold on the metal, so its binding includes that, and its first barriers aren't those of the whole molecule. Whether a search finds such a form is partly chance, and can make similar precursors' binding differ by over 2 eV. The precursor's carbon has no sink in the model's main runs, so any that stays shuts the face, and limits the growth by assumption. A lack of deposition by the precursor alone, or a window's upper end, is therefore no sign that it's stable. In the other limit, if its carbon can also become graphite with no barrier, which may be too easy, the precursor alone first goes on depositing at 400 °C in rev-vdW-DF2. Only bare C atoms and chains become graphite, so any other fragments can jam the face, and delay that by over 100 K. Near or below the simulated amounts of O*, DFT's layers rebuild the face or react, so their saturation is unsure, and a real face may go on reacting.", "rev-vdW-DF2": {"outcomes": {"50 to 175 °C": "no growth of Cu", "200 to 350 °C": "no growth of Cu, with solid C favoured", "375 to 400 °C": "self-limited growth, with solid C favoured", "425 to 650 °C": "self-limited growth"}, "°C": [100, 150, 200, 250, 300, 350, 400], "Cu in a cycle": [0, 0, 0, 0.015, 0.033, 0.12, 3.2], "Cu from the precursor alone, with no sink for its carbon": [0, 0, 0, 0, 0.016, 0.029, 0.028], "Cu from the precursor alone, if its residues can form solids, and its carbon graphite, with no barrier": [0, 0, 0, 0, 0.016, 0.028, 0.22], "still_changing_in_the_last_cycle": "225 and 300 to 325 °C", "earlier_cycles_that_did_grow_where_the_last_doesn't,_if_ten_or_more": {"250 °C": 33, "275 °C": 26, "300 °C": 14, "325 °C": 36, "350 °C": 36}, "C left in broken ligands by its first dose": [0, 0, 0, 0.043, 0.81, 3.0, 6.0], "at_350_°C_where_the_cycles_give_no_growth": {"left_on_each_nm2": {"O*": 6.8, "Cu(cyclo[CCHCHCHCH])*": 1.5, "(Cp)*": 0.79, "cyclo[CCHCHCHCH]*": 0.53}, "most_limiting_step": "(Cp)* + H* → CpH*, in the dose and purge of H2O. Its barrier on the bare face is 1.02 eV. Made ten times faster both ways, it raises the growth a few cycles later from 0.12 to 0.24, the most of 13 tried that pile up no residue. Over the last 20 of 200 more cycles the mean growth is 0.22 with that haste, and 0.12 without."}}, "r²SCAN+rVV10": {"outcomes": {"50 to 200 °C": "no growth of Cu", "225 to 325 °C": "no growth of Cu, with solid C favoured", "350 to 375 °C": "self-limited growth, with solid C favoured", "400 to 650 °C": "self-limited growth"}, "°C": [100, 150, 200, 250, 300, 350, 400], "Cu in a cycle": [0, 0, 0.034, 0.017, 0.044, 0.83, 4.7], "Cu from the precursor alone, with no sink for its carbon": [0, 0, 0, 0, 0.015, 0.024, 0.027], "Cu from the precursor alone, if its residues can form solids, and its carbon graphite, with no barrier": [0, 0, 0, 0, 0.016, 0.02, 0.65], "still_changing_in_the_last_cycle": "225 and 325 °C", "earlier_cycles_that_did_grow_where_the_last_doesn't,_if_ten_or_more": {"250 °C": 23, "275 °C": 10, "300 °C": 13, "325 °C": 20}, "C left in broken ligands by its first dose": [0, 0, 0, 0.035, 0.71, 2.8, 5.6], "at_325_°C_where_the_cycles_give_no_growth": {"left_on_each_nm2": {"O*": 6.8, "Cu(cyclo[CCHCHCHCH])*": 1.8, "(Cp)*": 1.1, "CHCCH*": 0.44}, "most_limiting_step": "(Cp)* + H* → CpH*, in the dose and purge of H2O. Its barrier on the bare face is 1.14 eV. Made ten times faster both ways, it raises the growth a few cycles later from 0.085 to 0.18, the most of 9 tried that pile up no residue. Over the last 20 of 200 more cycles the mean growth is 0.099 with that haste, and 0.06 without."}}, "optB88-vdW": {"outcomes": {"50 to 200 °C": "no growth of Cu", "225 to 350 °C": "no growth of Cu, with solid C favoured", "375 to 425 °C": "self-limited growth, with solid C favoured", "450 to 650 °C": "self-limited growth"}, "°C": [100, 150, 200, 250, 300, 350, 400], "Cu in a cycle": [0, 0, 0, 0.098, 0.027, 0.094, 1.2], "Cu from the precursor alone, with no sink for its carbon": [0, 0, 0, 0, 0.0084, 0.028, 0.026], "Cu from the precursor alone, if its residues can form solids, and its carbon graphite, with no barrier": [0, 0, 0, 0, 0.0084, 0.024, 0.15], "still_changing_in_the_last_cycle": "300 to 325 °C", "earlier_cycles_that_did_grow_where_the_last_doesn't,_if_ten_or_more": {"275 °C": 33, "300 °C": 21, "325 °C": 28, "350 °C": 26}, "C left in broken ligands by its first dose": [0, 0, 0, 0.014, 0.3, 2.2, 5.8], "at_350_°C_where_the_cycles_give_no_growth": {"left_on_each_nm2": {"O*": 7.6, "Cu(cyclo[CCHCHCHCH])*": 1.7, "(Cp)*": 1.1, "cyclo[CCHCHCHCH]*": 0.73}, "most_limiting_step": "(Cp)* + H* → CpH*, in the dose and purge of H2O. Its barrier on the bare face is 1.05 eV. Made ten times faster both ways, it raises the growth a few cycles later from 0.094 to 0.18, the most of 11 tried that pile up no residue. Over the last 20 of 200 more cycles the mean growth is 0.14 with that haste, and 0.093 without."}}, "RPBE": {"outcomes": {"50 to 650 °C": "no growth of Cu"}, "°C": [100, 150, 200, 250, 300, 350, 400], "Cu in a cycle": [0, 0, 0, 0, 0, 0, 0], "Cu from the precursor alone, with no sink for its carbon": [0, 0, 0, 0, 0, 0, 0], "Cu from the precursor alone, if its residues can form solids, and its carbon graphite, with no barrier": [0, 0, 0, 0, 0, 0, 0], "C left in broken ligands by its first dose": [0, 0, 0, 0, 0, 0, 0], "at_400_°C_where_the_cycles_give_no_growth": {"left_on_each_nm2": {}, "most_limiting_step": "(Cp)* + H* → CpH*, in the dose and purge of H2O. Its barrier on the bare face is 1.02 eV. Made ten times faster both ways, it raises the growth a few cycles later from 0.0035 to 0.0073, the most of 12 tried that pile up no residue. Over the last 20 of 200 more cycles the mean growth is 0.007 with that haste, and 0.0035 without."}}, "rev-vdW-DF2, if every adsorbate crowds every other": {"50 to 175 °C": "no growth of Cu", "200 to 375 °C": "no growth of Cu, with solid C favoured", "400 °C": "self-limited growth, with solid C favoured", "425 to 600 °C": "self-limited growth", "625 to 650 °C": "self-limited growth, with solid C favoured"}}, "one_simulated_cycle": {"about": "Cycle 9 of rev-vdW-DF2's simulation at 400 °C, on each nm². Only the largest amounts are given.", "doses": [{"dose": "Cu(P(CH3)3)Cp", "gases_given_off_less_taken_up": {"Cu(P(CH3)3)Cp(g)": -3.2, "P(CH3)3(g)": 3.2, "CpH(g)": 1.1, "H2O(g)": 0.35, "CO(g)": 0.13, "CO2(g)": 0.11}, "left_after_its_purge": {"O*": 3.0, "(Cp)*": 1.4, "cyclo[CCHCHCHCH]*": 0.63, "Cu(cyclo[CCHCHCHCH])*": 0.51, "CHCCHCHC*": 0.31}}, {"dose": "H2O", "gases_given_off_less_taken_up": {"CpH(g)": 2.0, "H2O(g)": -1.5, "CO(g)": 0.28, "CO2(g)": 0.26, "CH3CCH(g)": 0.0084}, "left_after_its_purge": {"O*": 3.7, "(Cp)*": 0.53, "cyclo[CCHCHCHCH]*": 0.17, "CHCCHCHC*": 0.061}}]}, "simulated_window_up_to_400_°C": {"rev-vdW-DF2": "none", "r²SCAN+rVV10": "400 °C", "optB88-vdW": "none", "RPBE": "none", "agreement": "The functionals disagree on whether there is one.", "rev-vdW-DF2, if every adsorbate crowds every other": "none", "what the precursor's own deposition leaves of each window if its carbon can also become graphite with no barrier": {"r²SCAN+rVV10": "400 °C"}, "self-limited growth, without the window's other conditions": {"rev-vdW-DF2": "375 to 400 °C", "r²SCAN+rVV10": "350 to 400 °C", "optB88-vdW": "375 to 400 °C", "RPBE": "none"}}}